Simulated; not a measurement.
{"formula": "PbTh(AsO4)2", "space_group": "C2/m", "property": "relaxed structure and formation energy", "method": {"name": "r²SCAN", "program": "our DFT code", "known_error": "On oxides and halides in our tests, it missed measured formation enthalpies by 0.07 eV per atom and volumes by 1% on average. Its competing phases and elements may have used any of our builds. Put on one zero, their energies agreed within 0.13 meV per atom in nine of ten, but about one magnetic run in fifty ended in another state."}, "notes": ["The values with spin–orbit coupling rest on a further run, with no atom moved. All the others leave it out. In our tests on ThN and ThTe, the coupling raised the formation energy by 0.01 eV per atom in our DFT code, but by 0.06 and 0.03 in VASP.", "The hull is built from a list of measured and predicted phases of these elements, in the same method. Most of those were relaxed by a learned potential and then loosely by DFT, which in a few left the potential's cell as it was.", "In our tests the cohesive energies of Th to Cm missed by up to 1 eV per atom.", "Without spin–orbit coupling, which lowers free atoms of Tl, Pb, Bi and Po, the cohesive energy is too high.", "A label such as O1 counts that element's sites, in the structure's order.", "Through its 6 O, Pb shares edges with 2 Th, and corners with 6 As. Through its 6 O, Th shares edges with 2 Pb, and corners with 6 As. Through its 4 O, As shares corners with 3 Pb and 3 Th.", "The formation energy is relative to fcc Pb, fcc Th, black As (not its usual form) and O₂ molecules.", "Our list of phases has no other structure of this formula, so none was compared.", "Thorium has no stable isotope, so this crystal is radioactive.", "The gap in r²SCAN is typically 20 to 30% too narrow, by our tests.", "With spin–orbit coupling a gap in r²SCAN is usually too narrow, so it needn't be nearer the real one than the gap without."], "values": {"formation_energy_eV_per_atom": -2.065, "energy_above_hull_meV_per_atom": 35, "cohesive_energy_eV_per_atom": 5.17, "band_gap_eV": 4.61, "gap_is_direct": false, "least_direct_gap_eV": 4.72, "density_g_per_cm3": 6.04, "volume_Å3_per_atom": 16.42, "magnetic_order": "none", "formation_energy_with_spin_orbit_eV_per_atom": -2.034, "band_gap_with_spin_orbit_eV": 4.24, "least_direct_gap_with_spin_orbit_eV": 4.28, "dimensions_of_bonding": 3, "is_polar": false, "nearest_neighbours_Å": {"As–O": 1.65, "Th–O": 2.27, "Pb–O": 2.52}, "neighbours": {"Pb": "6 O (2 at 2.52 and 4 at 2.66 Å)", "Th": "6 O (2 at 2.27 and 4 at 2.35 Å) [ThO₆ octahedron, angles 78 to 102°]", "As": "4 O (1 at 1.65, 1 at 1.70 and 2 at 1.71 Å) [AsO₄ tetrahedron, angles 103 to 119°]", "O1": "1 As at 1.70 Å and 1 Th at 2.27 Å", "O2": "1 As at 1.65 Å and 1 Pb at 2.52 Å (As–O–Pb 130°)", "O3": "1 As at 1.71 Å, 1 Th at 2.35 Å and 1 Pb at 2.66 Å"}, "lowest_mixture_of_other_formulas": [{"formula": "Th4(As2O7)(AsO4)4", "space_group": "Pmc2_1", "share_of_atoms": 0.611, "formation_energy_eV_per_atom": -2.388, "structure_is_by_analogy": true}, {"formula": "Pb3(AsO4)2", "space_group": "P2_1/c", "share_of_atoms": 0.361, "formation_energy_eV_per_atom": -1.453, "structure_is_from": "the Materials Project"}, {"formula": "ThO2", "space_group": "Fm-3m", "share_of_atoms": 0.028, "formation_energy_eV_per_atom": -4.194, "structure_is_from": "the Materials Project"}], "energy_above_that_mixture_meV_per_atom": 35}, "structure": {"cell": {"a": 8.473, "b": 5.764, "c": 8.072, "beta": 89.03}, "sites": [["Pb", "2a", 0, 0, 0], ["Th", "2c", 0, 0, 0.5], ["As", "4i", 0.3749, 0, 0.2531], ["O", "4i", 0.2602, 0, 0.4279], ["O", "4i", 0.2888, 0, 0.0712], ["O", "8j", 0.0134, 0.2556, 0.7263]], "relaxed_in": "r²SCAN", "before_relaxation": {"source": "a calculated one from the Alexandria database", "space_group": "C2/m", "cell": {"a": 8.909, "b": 5.873, "c": 8.055, "beta": 90.06}, "sites": [["Pb", "2a", 0, 0, 0], ["Th", "2c", 0, 0, 0.5], ["As", "4i", 0.3606, 0, 0.2528], ["O", "4i", 0.2436, 0, 0.4235], ["O", "4i", 0.2775, 0, 0.0654], ["O", "8j", 0.0292, 0.2571, 0.7226]]}}, "notes_on_the_results": {"notes": ["DFT reaches this structure both by itself and after a learned potential has taken the relaxation's first steps. No distortion of lower symmetry was looked for, except any that an order of spins or orbitals brings, so the crystal may be unstable against one.", "No moments survive from a start with parallel spins.", "The band gap is indirect, from the zone-boundary point k = (0.5, 0.5, 0.5) to the zone-boundary point k = (1, 0, 0.5). The least direct gap lies at the zone-boundary point k = (0.5, 0.5, 0.5). Here k is in the reciprocal axes of the conventional cell."]}, "run_times": {"relaxation_and_ground_state": ["The learned potential PET-MAD, first guess at the structure, which DFT may not use (12 atoms): 15 s on 4 vCPUs (Intel Xeon).", "Our DFT code, r²SCAN single point, 4 runs (12 atoms): from 11 s (32 k-points) to 20 s (240 k-points) on 4 vCPUs (Intel Xeon), summing to 68 s.", "Our DFT code, r²SCAN relaxation, 2 runs (12 atoms): 26 s (36 k-points, 7 steps) and 31 s (48 k-points, 8 steps) on 4 vCPUs (Intel Xeon).", "Our DFT code, r²SCAN single point with band energies, 2 runs (12 atoms, 48 k-points): 9 s (bands at 90 k-points) and 10 s (bands at 107 k-points) on 16 vCPUs (Intel Xeon).", "Our DFT code, r²SCAN+SOC single point with band energies, 2 runs (12 atoms, 32 k-points): 8 s (bands at 9 k-points) and 11 s (with a search for the band edges over many further k-points) on 16 vCPUs (Intel Xeon).", "Together these used 19 vCPU-minutes."]}}